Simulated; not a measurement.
{"property": "capture of carriers at a defect's level", "host": "3C-SiC", "formula": "SiC", "space_group": "F-43m", "defect": "O on a site of C", "symbol": "O_C", "level": "(+2/+1)", "series": ["Capture at the levels of O_C in 3C-SiC", "Capture at the (+2/+1) level of O_C in 3C-SiC, alone and with a neighbouring defect", "Capture at the (+2/+1) level of defects on a site of C in 3C-SiC", "Capture at the (+2/+1) level of O on a group-IV site, in several hosts"], "method": "Every value is calculated by DFT, and not measured, in our plane-wave PAW DFT code. Each is under its method's name: the screened hybrid HSE06; DD-r²SCAN, which is r²SCAN with a share of 1/ε∞ = 0.153 of unscreened exact exchange; the middle-range hybrid HISS; or plain r²SCAN, whose gap is too narrow. The cell has 216 sites, on r²SCAN's lattice, with a shifted 2×2×2 k-mesh and smooth cutoffs centred on 510 eV (HSE06 and HISS) and 540 eV (DD-r²SCAN and r²SCAN). Each charge's start came from a search of many sites, shapes and spins in r²SCAN and HSE06, on an earlier build. HSE06 relaxed those starts. To find two states that a downhill path joins, one charge's structure is then given the other charge and relaxed. Each method relaxed both states at those spins, and followed each along the line through the minima, with closed shells kept unpolarised. Lower electronic states were searched for at both minima's structures, and not at the other points. The points take a looser SCF tolerance than the default, which moved a test's energy by under 0.2 meV. Where the carrier leaves its orbital on the defect, the difference of the two curves is extended as a straight line. Levels have Kumagai and Oba's correction (Phys. Rev. B 89, 195205), and count from that method's own band edges. The ions beyond the cell are added, as a second vibration that a point charge displaces, to the relaxation energies, Huang–Rhys factors, light, barriers and cross-sections. Cross-sections follow Alkauskas, Yan and Van de Walle (Phys. Rev. B 90, 075202), on each method's anharmonic curves. All take HSE06's electron–phonon coupling with the bands within 26 meV of the edge, uncorrected for the cell's charge, and a point charge's Sommerfeld factor at HSE06's harmonic mean mass. That analysis is by our own code. There is no spin–orbit coupling, dispersion term, vibrational entropy or narrowing of the gap by vibrations.", "lab_check": {"result": "This kind missed most of the marks that were set before it was compared with measurements. Only its levels passed. The figures are HSE06's, mostly for Si, Ge and GaN, and no gate oxide or silicon nitride was checked.", "levels": "Passed in HSE06 and DD-r²SCAN, and missed in the other two. 55 of 57 were found, and missed by 0.13 eV on average (10% of the gap), and by up to 0.67. DD-r²SCAN's missed by 0.13, HISS's by 0.18 and r²SCAN's by 0.28. Differences within a host missed by 0.14 eV, which is 90% of their mean size, though those over 0.2 eV had the right sign in 93% of pairs. The only three in oxides (Ga₂O₃ and ZnO) were all about 0.4 eV too shallow (34 to 71% of their depth). HSE06's gaps of GaN and AlN are 8% too narrow, and the other hybrids' 5 to 16% too wide. Oxides' gaps may be further off.", "relaxation_energies": "Missed. 20 were too large by 0.17 eV on average (53% of the measured mean), as an offset and not a factor, and the other hybrids' were larger still. In GaN about 0.07 eV of that comes from how the measured ones are defined. Changes within a host were good to 28%, and those over 0.1 eV had the right sign in 96% of pairs. Ten phonon energies were 37% too low, largely as they leave out the ions beyond the cell.", "light": "Missed. All 16 energies were too low, by 0.45 eV on average (17%; DD-r²SCAN's missed by 12% and HISS's by 11%) and by up to 1.3 in ZnO, though changes over 0.2 eV within a host all had the right sign. Ten widths in GaN were within 11% on average, but their order was unreliable.", "cross_sections": "Missed badly. 30 of 44 got a value. The 16 that release under three times their relaxation energy were off by a median factor of 10, and by up to 10⁵. The other 14 were off by a median factor of about 6,000, and by up to 10¹⁰ or more, nearly all too low, as were all 7 at attractive centres.", "barriers": "Missed. The cross-sections' own had a value for only 11, which missed by 0.02 eV on average, or as much as their size. Of the 16 classical barriers on the curves, 8 were under 0.1 eV, and the rest were 0.12 to 2.3 eV. So a high barrier or a small cross-section here doesn't show that the real capture is slow."}, "known_error": "A random sample, of 69 levels of 25 defects, was repeated in HSE06 in a cell about twice as large, at one k-point. In gaps over 2 eV the levels moved by 0.3% of the gap on average, the relaxation energies by 1.5% of their mean and the barriers by 5% of theirs. In narrower gaps those were 1.3%, 7% and 27%, the last mostly in a few cases. Cross-sections typically moved under twofold, but at worst by over 10⁵ (in Ge). By the later, fuller set of those repeats, about one in nine distances between the minima, and one in seven Huang–Rhys factors, moved by 10% or more. Searching 26 crossings in all coordinates changed their barriers by about 20% of their mean, and lowered 5 by over 0.1 eV. In a small cell, VASP's HSE06 repeated 172 sums of the two relaxation energies to 0.3% of their mean in the wider gaps, and to 0.5% in the narrower. In one more it ended in another electronic state, and was 55% higher. A barrier that rests on an extended curve is rough. Searching 61 defects again, with three times the random moves, found a lower state at 7 of their 183 stable charges (4%).", "definitions": "Q is the mass-weighted distance along the straight line from the higher charge's minimum (x = 0) to the lower's (x = 1). A charge's relaxation energy is its energy at the other's structure above its own minimum. Its phonon energy is from the cell's curvature along Q about that minimum, and its Huang–Rhys factor counts the phonons in its relaxation. A barrier on the curves is the least classical energy at which the two states meet, with the carrier at its band's edge. Tunnelling or a crossing off the line can make a real activation energy far lower, and a repulsive centre's field adds to it. Marcus's is (released − λ)²/4λ, for the mean relaxation energy λ, where the two are within twofold. A capture is inverted if it releases more than the final charge's relaxation energy. Light's energies are vertical ones, between the level and that band's edge. They're given where they lie in the gap and both charges keep the carrier on the defect, and don't show that it glows. A width is at half height, for a Gaussian. It takes one vibration along the line for all those in the cell, and so is narrower than they would give wherever soft and stiff ones both take part. A cross-section is for direct capture by many phonons alone, into one final structure, and is the coefficient over √(3kT/m), with the density-of-states mass. It leaves out capture through excited or hydrogen-like states, other vibrations, Auger capture and light, so a real one can be far larger. The carrier is taken to be in its band, though many oxides trap holes by themselves. A host's atom between the sites, with an empty site beside it, has sometimes just swung aside by about 1 Å, with its bonds whole. A small v is a vacancy.", "band_gap_eV": {"HSE06": 2.23, "DD-r²SCAN": 2.6, "HISS": 2.75, "r²SCAN": 1.72}, "level_above_valence_band_eV": {"HSE06": 1.9, "DD-r²SCAN": 2.13, "HISS": 2.41, "r²SCAN": 1.45}, "distance_between_the_minima_u½Å": {"HSE06": 0.22, "DD-r²SCAN": 0.22, "HISS": 0.21, "r²SCAN": 0.2}, "longest_move_of_an_atom_Å": {"HSE06": 0.01, "DD-r²SCAN": 0.01, "HISS": 0.01, "r²SCAN": 0.01}, "part_of_each_relaxation_energy_from_ions_beyond_the_cell_eV": 0.08, "states": [{"charge": 2, "net_spin_μB": 0, "structure_in_HSE06": "One O lies on a 4-fold site of C, with 4 Si at 2.00 Å.", "relaxation_energy_eV": {"HSE06": 0.12, "DD-r²SCAN": 0.12, "HISS": 0.12, "r²SCAN": 0.11}, "phonon_energy_meV": {"HSE06": 81, "DD-r²SCAN": 83, "HISS": 85, "r²SCAN": 81}, "Huang_Rhys_factor": {"HSE06": 1.1, "DD-r²SCAN": 1.1, "HISS": 1.1, "r²SCAN": 1.1}}, {"charge": 1, "net_spin_μB": 1, "structure_in_HSE06": "One O lies on a 4-fold site of C, with 4 Si at 2.01 Å.", "relaxation_energy_eV": {"HSE06": 0.11, "DD-r²SCAN": 0.12, "HISS": 0.12, "r²SCAN": 0.11}, "phonon_energy_meV": {"HSE06": 79, "DD-r²SCAN": 81, "HISS": 83, "r²SCAN": 79}, "Huang_Rhys_factor": {"HSE06": 1.1, "DD-r²SCAN": 1.1, "HISS": 1.1, "r²SCAN": 1.1}}], "electron_capture": {"reaction": "O_C(+2) + e⁻ → O_C(+1)", "centre": "attractive", "energy_released_eV": {"HSE06": 0.33, "DD-r²SCAN": 0.47, "HISS": 0.34, "r²SCAN": 0.28}, "barrier_on_the_curves_eV": {"r²SCAN": 0.06}, "Marcus's_barrier_eV": {"HSE06": 0.1, "DD-r²SCAN": 0.26, "HISS": 0.1, "r²SCAN": 0.06}, "emitted_light_eV": {"HSE06": 0.21, "DD-r²SCAN": 0.35, "HISS": 0.22, "r²SCAN": 0.17}, "its_width_at_0_K_eV": {"DD-r²SCAN": 0.27}, "absorbed_light_that_frees_the_carrier_eV": {"HSE06": 0.44, "DD-r²SCAN": 0.59, "HISS": 0.46, "r²SCAN": 0.39}, "no_cross_section": "No usable electron–phonon coupling was obtained."}, "hole_capture": {"reaction": "O_C(+1) + h⁺ → O_C(+2)", "centre": "repulsive", "energy_released_eV": {"HSE06": 1.9, "DD-r²SCAN": 2.13, "HISS": 2.41, "r²SCAN": 1.45}, "barrier_on_the_curves_eV": {"HSE06": "over 2.5", "DD-r²SCAN": "over 2.5", "HISS": "over 2.5", "r²SCAN": "over 2.5"}, "Marcus's_barrier_eV": {"HSE06": "over 2.5", "DD-r²SCAN": "over 2.5", "HISS": "over 2.5", "r²SCAN": "over 2.5"}, "emitted_light_eV": {"HSE06": 1.78, "DD-r²SCAN": 2.01, "HISS": 2.29, "r²SCAN": 1.33}, "its_width_at_0_K_eV": {"HSE06": 0.27, "DD-r²SCAN": 0.27, "HISS": 0.27, "r²SCAN": 0.26}, "absorbed_light_that_frees_the_carrier_eV": {"HSE06": 2.01, "DD-r²SCAN": 2.25, "HISS": 2.53, "r²SCAN": 1.56}, "doubts_on_the_cross_section": "In HSE06 the capture releases over three times its relaxation energy, where one vibration gives far too little, and other routes usually take over. The coupling along the line is very weak, as it is where symmetry forbids it, so other vibrations, or a band just past the edge, may carry the capture.", "direct_multiphonon_cross_section_at_300_K_cm²": {"HSE06": "under 1e-24", "DD-r²SCAN": "under 1e-24", "HISS": "under 1e-24", "r²SCAN": "under 1e-24"}, "in_HSE06": {"coupling_eV_per_u½Å": 0.0001, "coupling_taken_at": "O_C(+1)", "Sommerfeld_factor_at_300_K": 0.0067}}, "agreement_between_methods": {"the_level_lies": {"in the gap's upper half": "HSE06, DD-r²SCAN, HISS and r²SCAN"}, "the_lower_barrier_on_the_curves_is": {"the electron's": "HSE06, DD-r²SCAN, HISS and r²SCAN"}, "the_electron's_capture_is": {"inverted": "HSE06, DD-r²SCAN, HISS and r²SCAN"}, "the_hole's_capture_is": {"inverted": "HSE06, DD-r²SCAN, HISS and r²SCAN"}, "range_of_λ_among_the_hybrids_as_percent_of_its_mean": 3}, "atoms_in_HSE06": {"orbital_that_takes_the_carrier": "By Löwdin's projections at x = 0.5 and one k-point, which can make like atoms differ, it has 7% on Si2 (mostly p), 7% on Si3 (mostly p), 7% on Si1 (mostly p) and 7% on Si4 (mostly p), and 17% on the half of the atoms that is furthest from the defect.", "bonds_and_near_distances_that_change_most_Å_from_+2_to_+1": ["C6–Si13 1.923 → 1.912", "C3–Si12 1.923 → 1.912", "Si10–C2 1.923 → 1.912", "Si11–C4 1.923 → 1.912", "C1–Si8 1.923 → 1.912", "Si9–C5 1.923 → 1.912"], "columns": "atom | place at x = 0, in Å from the defect's middle | move to x = 1, in Å | moments at x = 0 and 1, in μB | Bader charges likewise", "nearest_atoms": ["O1 | 0.00 0.00 0.00 | 0.00 0.00 0.00 | 0.00 0.03 | -1.69 -1.70", "Si1 | -1.16 -1.16 -1.16 | 0.00 0.00 0.00 | 0.00 0.05 | 2.87 2.83", "Si2 | 1.16 -1.16 1.16 | 0.00 0.00 0.00 | 0.00 0.05 | 2.87 2.83", "Si3 | 1.16 1.16 -1.16 | 0.00 0.00 0.00 | 0.00 0.05 | 2.87 2.83", "Si4 | -1.16 1.16 1.16 | 0.00 0.00 0.00 | 0.00 0.05 | 2.87 2.83", "C1 | -0.01 2.16 -2.16 | 0.00 0.00 0.00 | 0.00 0.01 | -2.85 -2.87", "C2 | -2.16 2.16 -0.01 | 0.00 0.00 0.00 | 0.00 0.01 | -2.85 -2.87", "C3 | 2.16 2.16 0.01 | 0.00 0.00 0.00 | 0.00 0.01 | -2.85 -2.87", "C4 | 2.16 -2.16 -0.01 | 0.00 0.00 0.00 | 0.00 0.01 | -2.85 -2.87", "C5 | 2.16 -0.01 -2.16 | 0.00 0.00 0.00 | 0.00 0.01 | -2.85 -2.87", "C6 | 2.16 0.01 2.16 | 0.00 0.00 0.00 | 0.00 0.01 | -2.85 -2.87", "Si5 | -3.28 1.09 -1.09 | 0.01 0.00 0.00 | 0.00 0.01 | 2.86 2.86", "Si6 | -3.28 -1.09 1.09 | 0.01 0.00 0.00 | 0.00 0.01 | 2.87 2.86", "Si7 | 1.09 1.09 3.29 | 0.00 0.00 -0.01 | 0.00 0.01 | 2.86 2.86", "Si8 | 1.10 3.28 -3.28 | 0.00 0.00 0.01 | 0.00 0.01 | 2.85 2.85", "Si9 | 3.28 1.10 -3.28 | -0.01 0.00 0.01 | 0.00 0.01 | 2.85 2.85", "Si10 | -3.28 3.28 1.10 | 0.01 0.00 0.00 | 0.00 0.01 | 2.85 2.85", "Si11 | 3.28 -3.28 1.10 | 0.00 0.01 0.00 | 0.00 0.01 | 2.85 2.85", "Si12 | 3.28 3.28 -1.10 | -0.01 -0.01 0.00 | 0.00 0.01 | 2.85 2.85", "Si13 | 3.28 -1.10 3.28 | -0.01 0.00 -0.01 | 0.00 0.01 | 2.85 2.85"]}, "curves_in_HSE06": {"columns": "x | Q in u½Å | the cell's energy in eV above its own minimum, of O_C(+2) | of O_C(+1). Brackets mark a point that the curve leaves out, as one charge's electrons are changing their state there or before it, and a dash one that wasn't obtained.", "points": ["-8.55 | -1.85 | 2.597 | –", "-6.25 | -1.35 | 1.397 | (1.701)", "-4.07 | -0.88 | 0.597 | (0.866)", "-1.95 | -0.42 | 0.139 | 0.298", "0.00 | 0.00 | 0.000 | 0.035", "0.50 | 0.11 | 0.009 | 0.009", "1.00 | 0.22 | 0.036 | 0.000", "3.01 | 0.65 | 0.333 | 0.142", "5.12 | 1.11 | 0.970 | 0.604", "7.23 | 1.57 | 1.955 | 1.405", "9.44 | 2.04 | 3.353 | 2.605"]}, "host_crystal": {"primitive_cell_Å": ["2.1783 -2.1783 0.0000", "-2.1783 0.0000 -2.1783", "2.1783 2.1783 0.0000"], "supercell_matrix": [[-3, 0, 3], [-3, 0, -3], [-3, -6, -3]], "nearest_image_Å": 13.1, "means_over_directions_in_r²SCAN": {"optical_permittivity": 6.55, "static_permittivity": 9.86, "mean_longitudinal_optical_phonon_meV": 121}, "masses_of_one_band_and_valley_in_HSE06": {"electron": {"density_of_states": 0.32, "harmonic_mean": 0.28}, "hole": {"density_of_states": 1.7, "harmonic_mean": 0.46}}}, "run_times": ["HSE06 relaxation and search for lower electronic states in our DFT code, 3 runs (216 atoms): 34 to 45 s each on one H100.", "HSE06 in our DFT code: both charges' relaxations, the points of both curves, and the searches for lower electronic states (216 atoms): 300 s on one H100.", "HSE06 relaxation of the perfect supercell, and band edges in the primitive cell, in our DFT code (216 atoms): 14 s on one H100.", "HSE06 electron–phonon couplings with the band edges in our DFT code (216 atoms): 212 s on one H100.", "DD-r²SCAN in our DFT code: both charges' relaxations, the points of both curves, and the searches for lower electronic states (216 atoms): 430 s on one H100.", "DD-r²SCAN relaxation of the perfect supercell, and band edges in the primitive cell, in our DFT code (216 atoms): 17 s on one H100.", "HISS in our DFT code: both charges' relaxations, the points of both curves, and the searches for lower electronic states (216 atoms): 328 s on one H100.", "HISS relaxation of the perfect supercell, and band edges in the primitive cell, in our DFT code (216 atoms): 24 s on one H100.", "r²SCAN in our DFT code: both charges' relaxations, the points of both curves, and the searches for lower electronic states (216 atoms): 1,804 s on 32 vCPUs (AMD EPYC 9755).", "r²SCAN relaxation of the perfect supercell, and band edges in the primitive cell, in our DFT code (216 atoms): 62 s on 32 vCPUs (AMD EPYC 9755)."]}